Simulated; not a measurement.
{"formula": "Ba6PtO5", "space_group": "C2/m", "property": "effective masses", "method": {"name": "r²SCAN without spin–orbit coupling or phonons, as the bare bands' conductivity masses, averaged over each edge's carriers at 300 K", "program": "The DFT code and BoltzTraP2 26.3.1", "known_error": "We have no test on the edges of a gap that may lie between d levels, whose masses depend strongly on the functional."}, "notes": ["A carrier's mass is the harmonic mean over directions.", "The distance to the next band is the least at one k-point, among the states within 0.1 eV of the edge.", "Spin–orbit coupling on its heavy atoms can change the masses markedly.", "Coordinates of k are in the reciprocal axes of the conventional cell.", "The remaining notes are on the crystal's structure and ground state.", "In our tests on compounds of Rh, Ir, Pd, Pt or Au with oxygen or a halogen, the gap in r²SCAN was typically 30 to 50% narrower than HSE06's, which may itself be too wide."], "caution": "Some of these results are doubtful; see the notes after them.", "values": {"electron_mass_mₑ": 0.97, "electron_masses_by_direction_mₑ": {"along b": 0.79, "at 11° from a": 0.97, "at 11° from the normal to the ab plane": 1.3}, "electron_density_of_states_mass_mₑ": 1.8, "effective_density_of_conduction_states_at_300_K_per_cm3": 5.8e+19, "conduction_bottom_at": "zone-boundary point k = (0.5, 0.5, 0)", "distance_to_the_next_conduction_band_eV": 0.19, "hole_mass_mₑ": 1.0, "hole_masses_by_direction_mₑ": {"at 3° from [10−1]": 0.41, "at 2° from [101]": 3.5, "along b": 6.2}, "hole_density_of_states_mass_mₑ": 3.7, "effective_density_of_valence_states_at_300_K_per_cm3": 1.8e+20, "valence_top_at": "near k = (0.59, 0, 0.12)", "distance_to_the_next_valence_band_eV": 0.32}, "structure": {"cell": {"a": 6.993, "b": 12.107, "c": 6.947, "beta": 109.67}, "sites": [["Ba", "4i", 0.2634, 0, 0.7237], ["Ba", "8j", 0.2296, 0.3194, 0.7489], ["Pt", "2a", 0, 0, 0], ["O", "2d", 0, 0.5, 0.5], ["O", "4g", 0, 0.3308, 0], ["O", "4h", 0, 0.1686, 0.5]], "relaxed_in": "r²SCAN", "starting_structure": "a calculated one from the Alexandria database"}, "ground_state": {"method": "r²SCAN", "program": "dft", "energy_above_hull_meV_per_atom": 86, "magnetic_order": "none"}, "notes_on_the_results": {"notes": ["HSE06 puts the valence top at zone-boundary point k = (0, 0, 0.5), so the holes' masses may differ from these."]}, "run_times": {"this_property": ["r²SCAN single point with band energies, 6 runs (12 atoms, 36 k-points): from 8 s (bands at 64 k-points) to 21 s (bands at 320 k-points) on 16 vCPUs (AMD EPYC), summing to 92 s.", "r²SCAN single point with band energies (12 atoms, 36 k-points, bands at 1 k-point): 8 s on 4 vCPUs (AMD EPYC).", "BoltzTraP2, band interpolation and Boltzmann transport (12 atoms, 6 bands, 712 irreducible k-points): 36 s on 4 vCPUs (AMD EPYC).", "Together these used 27 vCPU-minutes."]}}